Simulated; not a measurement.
{"formula": "CoNi3Si8", "space_group": "Pm-3m", "property": "lattice thermal conductivity", "of": {"temperature_K": 600}, "method": {"name": "the phonons' Boltzmann equation with three-phonon, four-phonon and isotope scattering but none by electrons, and wave-like tunnelling between branches, on forces from r²SCAN", "program": "The DFT code, phono3py 4.13 and FourPhonon 1.3, with our own scripts for the force constants", "known_error": "In our test on six metals, against the lattice's part in published calculations that have the electrons' scattering, three came within 15% and three were about 2 to 4 times too high, and four carbides and nitrides that we checked for their high values were 4 to 9 times too high."}, "notes": ["The conductivity is the ordered model's. Scattering by disorder is left out, so the disordered alloy's may be several times lower, above all where it mixes unlike masses.", "The conductivity is a mean over directions, for the perfect lattice as it is at 0 K, whether or not that survives to this temperature.", "The force constants were fitted to the forces in 48 randomly displaced supercells, without the long-range forces of Born charges, which need a gap.", "In r²SCAN the crystal has no gap, or one of under 0.1 eV. Heat that electrons carry, which is most of a good metal's, is left out, and so is their scattering of phonons. In our test, InAs, InSb and black phosphorus, whose calculated gaps are under 0.1 eV, came within 13% of their measured conductivities. Cu, TiC and θ-TaN came within 15% of the lattice's part in published calculations that have that scattering, but W was 4 times as high. Al was about 2 to 3.5 times as high as published even without it. TiN, HfN, TaC and NbC, which were checked for their high values, were 4 to 9 times as high as published lattice parts.", "The strongest bonds set the cubic forces' share, which says little of a loosely held atom.", "The carriers' medians are weighted by the heat that each mode carries, and that of the free path needn't be the product of the other two. These medians follow whichever modes still carry the heat, so more scattering can raise them.", "Branches are counted from the lowest at each wavevector.", "The phonons' mesh has 729 wavevectors, and a listed mode's share of the heat is that of all its equivalent wavevectors together. The modes nearest Γ also stand for the longer waves that the mesh misses, so their shares, and those of the lowest frequencies, depend on the mesh.", "Tunnelling between branches is in the conductivity, and is left out of the shares of the heat and of the medians. Tunnelling isn't calculated again for any figure in grains, with one isotope or without four-phonon scattering.", "The grains' walls are taken to scatter every phonon.", "The heat capacity and the diffusivity too are the vibrations' alone.", "The supercells' electrons are smeared by 0.2 eV, which weakens any anomaly that comes from the Fermi surface.", "Wavevectors q are in the reciprocal axes of the conventional cell."], "values": {"conductivity_W_per_m_K": 17, "isotopically_pure_conductivity_W_per_m_K": 18, "conductivity_in_100_nm_grains_W_per_m_K": 13, "lattice_thermal_diffusivity_mm2_per_s": 5.5, "isochoric_heat_capacity_MJ_per_m3_K": 3.1, "heat_carriers": {"median_free_path_nm": 15, "median_speed_km_per_s": 3.9, "median_lifetime_ps": 3.8, "percent_of_heat_capacity_that_carries_half_the_heat": 4.6}, "frequency_below_which_heat_is_carried_cm-1": {"50%": 143, "90%": 310}, "percent_of_heat_by_frequency_cm-1": {"0 to 50": 13, "50 to 100": 19, "100 to 150": 21, "150 to 200": 20, "200 to 250": 10, "250 to 300": 6, "300 to 350": 7, "over 350": 4}, "percent_of_heat_by_branch": {"1": 14, "2": 18, "3": 21, "4": 6, "5": 4, "6": 6, "7 to 36": 31}, "modes_that_carry_the_most_heat": [{"branch": 3, "at": "q = (1/9, 0, 0)", "equivalent_wavevectors": 6, "frequency_cm-1": 48, "speed_km_per_s": 6.9, "lifetime_ps": 34, "percent_of_heat": 4.0}, {"branch": 3, "at": "q = (1/9, 1/9, 0)", "equivalent_wavevectors": 12, "frequency_cm-1": 75, "speed_km_per_s": 7.3, "lifetime_ps": 15, "percent_of_heat": 3.4}, {"branch": 2, "at": "q = (1/9, 0, 0)", "equivalent_wavevectors": 6, "frequency_cm-1": 32, "speed_km_per_s": 4.5, "lifetime_ps": 44, "percent_of_heat": 2.3}, {"branch": 1, "at": "q = (1/9, 0, 0)", "equivalent_wavevectors": 6, "frequency_cm-1": 32, "speed_km_per_s": 4.5, "lifetime_ps": 44, "percent_of_heat": 2.3}, {"branch": 2, "at": "q = (1/9, 1/9, 0)", "equivalent_wavevectors": 12, "frequency_cm-1": 46, "speed_km_per_s": 4.8, "lifetime_ps": 22, "percent_of_heat": 2.2}, {"branch": 3, "at": "q = (2/9, 1/9, 0)", "equivalent_wavevectors": 24, "frequency_cm-1": 112, "speed_km_per_s": 6.5, "lifetime_ps": 7.5, "percent_of_heat": 2.1}, {"branch": 3, "at": "q = (2/9, 1/9, 1/9)", "equivalent_wavevectors": 24, "frequency_cm-1": 128, "speed_km_per_s": 7.1, "lifetime_ps": 5.5, "percent_of_heat": 1.8}, {"branch": 1, "at": "q = (2/9, 1/9, 0)", "equivalent_wavevectors": 24, "frequency_cm-1": 56, "speed_km_per_s": 4.4, "lifetime_ps": 13, "percent_of_heat": 1.7}], "heat_capacity_weighted_anharmonic_linewidth_percent_of_frequency": 0.97, "cubic_forces_at_classical_thermal_displacements_percent_of_harmonic": 20, "four_phonon_percent_of_heat_carrying_phonons_scattering": 11, "tunnelling_percent_of_conductivity": 5}, "structure": {"cell": {"a": 5.351}, "sites": [["Co", "1a", 0, 0, 0], ["Ni", "3c", 0, 0.5, 0.5], ["Si", "8g", 0.2481, 0.2481, 0.2481]], "relaxed_in": "r²SCAN", "starting_structure": "an ordered model of a disordered alloy, made by putting other elements into a structure from the Materials Project or the Crystallography Open Database and relaxing it with the learned potential PET-OMat"}, "ground_state": {"method": "r²SCAN", "program": "dft", "energy_above_hull_meV_per_atom": 0, "magnetic_order": "none"}, "notes_on_the_results": {"notes": ["The conductivity would be 14% higher without four-phonon scattering, and 3% lower in the relaxation-time approximation.", "Our own correction for the longest sound waves, which phono3py's mesh samples poorly, gives 7% of the conductivity.", "A separate calculation of its harmonic spectrum, by frozen waves, found no imaginary mode at its own wavevectors."]}, "run_times": {"this_property": ["Drawing of randomly displaced supercells: 1 s on 4 vCPUs (AMD EPYC).", "r²SCAN single point, 52 runs: from 12 s (36 atoms, 40 k-points) to 62 s (60 atoms, 60 k-points) on 16 vCPUs (AMD EPYC), summing to 25 min.", "phono3py and FourPhonon, phonon Boltzmann transport with three-phonon scattering and randomly sampled four-phonon processes, after a fit of force constants to given forces (12 atoms, 729 three-phonon q-points): 54 s on 16 vCPUs (AMD EPYC).", "Together these used 6.8 vCPU-hours."]}}